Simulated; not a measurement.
{"formula": "YAuGe", "space_group": "P6_3mc", "property": "band gap", "method": {"name": "HSE06, without phonons or spin–orbit coupling, but for the values that name the coupling", "program": "dft", "known_error": "In our tests HSE06 closed several narrow gaps, of up to 0.3 eV, and an optical one of 0.75 eV. A zero can also be false where the real crystal has a lower symmetry."}, "caution": "The crystal's structure or ground state is in some doubt; see the notes after the results.", "structure": {"cell": {"a": 4.422, "c": 7.414}, "sites": [["Y", "2a", 0, 0, 0], ["Au", "2b", "1/3", "2/3", 0.2163], ["Ge", "2b", "1/3", "2/3", 0.7914]], "relaxed_in": "r²SCAN", "starting_structure": "a measured one from the Crystallography Open Database"}, "values": {"band_gap_eV": 0.0, "band_gap_with_spin_orbit_eV": 0.0}, "measured": ["Measured: band gap 0 eV (a metal, no gap)."], "ground_state": {"method": "r²SCAN", "program": "dft", "energy_above_hull_meV_per_atom": 0, "band_gap_eV": 0.0, "band_gap_with_spin_orbit_eV": 0.0, "magnetic_order": "none"}, "notes_on_the_results": {"notes": ["The valence and conduction bands overlap, by at least 0.50 eV.", "When HSE06 is made self-consistent with spin–orbit coupling, any gap is still under 0.05 eV.", "The remaining notes are on the crystal's structure and ground state.", "Learned potentials relaxed some other structures of this formula and put them higher, and DFT didn't calculate them, so one may still be lower.", "Spin–orbit coupling takes the ground state's density of states at the Fermi level from 0.13 to 0.10 per eV per atom."]}, "run_times": {"this_property": ["HSE06 single point with band energies (6 atoms, 144 k-points, bands at 6 k-points): 69 s on 16 vCPUs (AMD EPYC).", "HSE06+SOC single point with band energies (6 atoms, 144 k-points, bands at 3 k-points): 5.6 min on 16 vCPUs (Intel Xeon).", "Together these used 1.8 vCPU-hours."]}}